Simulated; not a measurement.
{"material": "amorphous As₂₉S₇₁", "family": "selector and phase-change alloys", "design": {"base": "S", "second": "As", "second_percent": 29, "third": null, "third_percent": 0, "fourth": null, "fourth_percent": 0}, "nominal_atomic_percent": {"As": 29.0, "S": 71.0}, "method": "One cell of this glass, which learned potentials quenched from the melt and DFT then relaxed. One cell's values scatter about the glass's. The melts were cooled under a load, which was chosen to bring six trial glasses near their measured densities. So fast a quench leaves more disorder than a real glass has, and the composition may really crystallise or unmix. VASP then calculated the cells in r²SCAN+rVV10 at one k-point, without spin. A cell counts as relaxed if no force is over 0.15 eV/Å. A learned potential proposes how the ions follow a strain or a field, and directions in which it slides are pinned. That can leave one cell's modulus a fifth too high. The moduli are Voigt's averages, an upper bound. Neighbours are counted within 0.4 Å of the sum of their covalent radii but not across four-membered rings, and their means are over the atoms. The mean bond length averages each kind of bond's median. The formation energy is from the elements' crystals and molecules, whose runs had their own cutoff and k-meshes, with no correction. The electrons' responses are plain r²SCAN's. The spectrum is of independent electrons on a finer mesh, with the empty bands raised by HSE06's shift. Tauc's line is fitted where α is 100,000 to 400,000 per cm. The index is at 1550 nm, from that spectrum alone. The index leaves out the defects' absorption, below the Tauc gap or under 0.25 eV in r²SCAN. A nearly gapless cell's index can be a fifth from the others'.", "check_against_measurements": {"summary": "Against measurements on chalcogenide films and glasses, this method's mean error, and its root-mean-square error in a change, were: density 3% low and 4% (32 cases, and 1 with no value); Young's modulus 14% low and 20% (32 cases); index 7% high and 11% (18 cases); dielectric constant κ 4% high and 24% (8 cases, and 2 with no value); Tauc gap 22% low and 29% (27 cases). Over amorphous materials of all sorts, they were 1% high and 2% for 50 bond lengths, and 1% high and 13% for 53 coordination numbers. Between like materials the Tauc gap did no better than predicting no change. There were too few cases to judge dielectric constant κ. No formation energy or thermal conductivity was compared.", "properties": {"density": {"bar": "met", "least_change_taken_as_resolved": "10%"}, "Young's modulus": {"bar": "missed, with an error in a change of 20%, against a bar of 13% and 44% for predicting no change", "least_change_taken_as_resolved": "22%"}, "refractive index": {"bar": "missed, with an error in a change of 11%, against a bar of 3.5% and 22% for predicting no change", "least_change_taken_as_resolved": "13%"}, "mean bond length": {"bar": "missed, with an error in a change of 2.7% among films, against a bar of 2% and 22% for predicting no change", "least_change_taken_as_resolved": "4%"}, "mean coordination number": {"bar": "missed, with an error in a change of 13% (15% among films), against a bar of 10% and 69% for predicting no change", "least_change_taken_as_resolved": "17%"}}, "failed": {"Tauc gap, between like materials": "an error in a change of 29%, against a bar of 9% and 24% for predicting no change"}}, "atoms_in_the_cell": {"As": 28, "S": 69}, "density_g_per_cm3": 2.722, "youngs_modulus_gpa": 11.549, "mean_coordination": 2.289, "mean_bond_length_angstrom": 2.229, "formation_energy_ev_per_atom": -0.017, "static_dielectric_constant": 7.939, "refractive_index": 2.321, "tauc_gap_ev": 2.162, "bulk_modulus_gpa": 10.816, "shear_modulus_gpa": 4.368, "electronic_dielectric_constant": 5.291, "hse06_gap_between_levels_at_gamma_ev": 2.292, "failures": [], "structure_from_the_learned_potential": {"cubic_cell_side_angstrom": 13.504, "positions_angstrom": {"As": [[9.145, 6.987, 12.917], [13.25, 2.611, 3.341], [2.143, 2.703, 7.787], [12.729, 8.521, 11.862], [11.176, 1.707, 8.948], [10.104, 13.144, 6.463], [9.389, 6.728, 8.015], [4.419, 8.709, 5.606], [5.925, 6.69, 1.856], [9.51, 0.749, 1.231], [3.776, 2.572, 2.716], [1.048, 7.495, 9.372], [1.732, 10.319, 6.246], [1.916, 0.198, 1.236], [4.75, 11.703, 9.021], [12.952, 3.63, 6.685], [10.858, 2.29, 12.016], [4.807, 5.247, 4.668], [7.535, 3.173, 5.564], [11.162, 11.196, 1.119], [3.896, 4.186, 12.315], [10.597, 6.07, 1.964], [10.297, 10.555, 10.784], [3.317, 11.937, 12.144], [0.678, 6.648, 2.825], [2.488, 6.741, 0.104], [5.936, 7.11, 8.801], [2.496, 1.51, 10.889]], "S": [[8.121, 7.613, 6.361], [5.923, 13.11, 7.639], [9.059, 4.791, 5.061], [1.436, 13.151, 11.626], [0.456, 12.0, 3.687], [7.758, 5.921, 9.397], [3.323, 9.306, 7.523], [11.609, 13.446, 0.905], [0.841, 2.319, 9.612], [1.336, 4.766, 7.315], [9.998, 4.842, 6.862], [7.794, 5.164, 13.293], [2.856, 9.811, 4.371], [12.586, 4.352, 4.565], [8.769, 9.99, 12.458], [12.084, 11.085, 8.266], [3.819, 8.675, 12.95], [0.685, 1.781, 6.285], [11.674, 0.543, 10.818], [0.769, 9.432, 10.434], [5.869, 4.378, 6.473], [4.089, 4.418, 9.979], [0.469, 7.729, 5.838], [12.721, 7.795, 7.366], [7.795, 12.15, 3.68], [3.127, 3.703, 4.553], [7.356, 11.07, 5.396], [2.625, 12.556, 8.545], [9.132, 7.783, 1.545], [11.158, 5.973, 13.241], [3.958, 13.115, 0.456], [11.791, 0.918, 3.998], [12.068, 10.998, 12.018], [1.332, 8.225, 1.277], [3.826, 5.854, 1.812], [5.344, 2.857, 9.432], [1.32, 11.571, 1.818], [12.028, 7.472, 2.922], [13.442, 6.329, 10.809], [11.965, 3.26, 1.527], [12.331, 12.663, 7.02], [3.53, 6.625, 5.879], [3.869, 8.675, 10.906], [5.58, 11.948, 5.975], [2.76, 0.654, 3.316], [5.034, 8.765, 2.274], [7.076, 8.766, 7.694], [2.595, 12.541, 6.527], [10.608, 1.644, 5.524], [0.829, 4.974, 1.384], [10.03, 2.839, 2.012], [10.113, 3.326, 10.133], [5.435, 2.498, 12.521], [5.04, 12.855, 10.946], [9.02, 11.444, 0.34], [10.932, 8.388, 10.461], [5.695, 1.53, 3.389], [9.286, 0.561, 8.331], [11.386, 9.465, 7.205], [6.425, 10.08, 1.431], [6.668, 2.996, 10.965], [2.087, 2.898, 12.667], [8.897, 1.35, 12.648], [6.257, 6.531, 13.097], [5.895, 8.645, 10.48], [12.596, 10.522, 3.944], [10.703, 11.15, 3.473], [6.185, 11.826, 2.45], [7.047, 3.069, 3.335]]}}, "structure_relaxed_by_dft": {"cubic_cell_side_angstrom": 13.803, "positions_angstrom": {"As": [[9.077, 6.783, 13.148], [13.513, 2.717, 3.575], [1.789, 3.008, 8.074], [13.294, 8.287, 11.679], [11.392, 1.172, 8.976], [10.479, 12.975, 6.266], [9.267, 7.406, 8.253], [4.56, 8.801, 6.157], [6.413, 7.053, 2.35], [9.909, 0.855, 1.107], [3.925, 2.974, 3.102], [1.328, 6.022, 10.147], [1.778, 10.395, 6.408], [2.105, 0.382, 1.53], [4.486, 12.113, 9.275], [12.715, 3.449, 6.937], [11.15, 2.142, 11.966], [5.003, 5.328, 5.349], [7.943, 3.444, 5.848], [11.913, 11.9, 0.349], [4.063, 4.183, 13.348], [10.745, 5.951, 1.92], [10.828, 10.002, 10.52], [3.249, 12.605, 12.544], [0.365, 7.139, 2.518], [3.222, 7.397, 0.712], [6.033, 7.693, 9.716], [2.423, 1.854, 11.175]], "S": [[7.683, 8.052, 6.79], [5.519, 13.578, 7.858], [8.959, 5.45, 5.378], [1.395, 13.778, 11.938], [0.702, 11.94, 3.683], [7.857, 6.365, 9.771], [3.244, 9.44, 7.886], [12.05, 0.371, 0.499], [0.643, 2.657, 10.028], [0.661, 4.916, 7.521], [10.071, 5.584, 7.085], [7.426, 5.275, 13.646], [3.145, 9.837, 4.696], [12.341, 4.159, 4.813], [9.922, 9.83, 12.665], [11.564, 10.177, 7.24], [4.299, 9.415, 0.162], [0.471, 1.833, 6.631], [11.729, 0.188, 10.968], [1.035, 8.228, 10.005], [6.041, 3.994, 6.882], [4.161, 5.646, 11.567], [0.541, 7.698, 4.775], [12.529, 7.38, 5.61], [7.975, 12.816, 4.125], [3.213, 3.98, 5.0], [7.259, 11.652, 5.664], [2.261, 12.76, 8.762], [9.22, 7.642, 1.474], [10.908, 5.486, 13.503], [4.091, 0.035, 0.498], [12.315, 0.781, 3.991], [12.886, 10.64, 10.984], [1.535, 8.723, 1.498], [4.154, 6.787, 2.707], [4.427, 4.335, 9.99], [2.104, 11.995, 2.183], [12.108, 7.779, 1.988], [13.596, 5.692, 11.565], [12.273, 3.364, 1.677], [12.499, 11.961, 6.816], [3.827, 6.671, 6.715], [4.273, 9.415, 11.913], [5.397, 12.364, 6.179], [2.943, 1.0, 3.561], [6.121, 9.239, 2.886], [6.901, 9.261, 8.244], [2.356, 12.633, 6.743], [11.029, 1.277, 5.535], [1.108, 5.286, 1.91], [10.386, 2.837, 2.179], [10.311, 2.905, 9.973], [5.376, 2.539, 12.379], [4.86, 13.379, 11.134], [9.846, 11.781, 13.227], [11.385, 7.774, 10.571], [5.863, 1.865, 3.685], [9.614, 13.738, 8.182], [11.265, 9.022, 5.554], [7.611, 10.408, 1.928], [6.113, 3.434, 10.686], [2.105, 3.138, 13.062], [9.14, 1.607, 12.921], [6.229, 6.933, 0.046], [6.238, 9.361, 11.286], [13.058, 10.588, 3.141], [11.322, 11.474, 2.538], [6.927, 12.242, 2.428], [7.359, 3.246, 3.622]]}}, "run_times": ["melt and quench on a learned NEP in LAMMPS, and an anneal on PET-MAD-S 1.6, 6 runs (97 to 103 atoms): 1,153 to 1,318 s each on 4 vCPUs (AMD EPYC).", "r²SCAN+rVV10 relaxation in VASP, 6 runs (97 to 103 atoms): 674 to 6,137 s each on 16 vCPUs (AMD EPYC, Intel Xeon).", "r²SCAN response to a field in VASP, 3 runs (97 to 103 atoms): 1,452 to 2,047 s each on 16 vCPUs (AMD EPYC).", "r²SCAN+rVV10 force constants in VASP, 2 runs (97 to 103 atoms): 491 to 764 s each on 16 vCPUs (AMD EPYC).", "r²SCAN+rVV10 elastic constants in VASP, 5 runs (97 to 103 atoms): 737 to 6,414 s each on 16 vCPUs (AMD EPYC, Intel Xeon).", "HSE06 levels in VASP, 4 runs (97 to 103 atoms): 135 to 244 s each on 16 vCPUs (AMD EPYC).", "r²SCAN optical spectrum in VASP, 4 runs (97 to 103 atoms): 376 to 727 s each on 16 vCPUs (AMD EPYC, Intel Xeon).", "r²SCAN response to a field in VASP, with no result: 79 s on 16 vCPUs (AMD EPYC).", "r²SCAN+rVV10 force constants in VASP, with no result: 205 s on 16 vCPUs (AMD EPYC).", "r²SCAN+rVV10 elastic constants in VASP, with no result: 618 s on 16 vCPUs (AMD EPYC)."]}